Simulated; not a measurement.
{"formula": "LiOH", "space_group": "P4/nmm", "property": "relaxed structure and ground state", "method": {"name": "LDA", "program": "dft", "in_general": "The crystal is relaxed with density functional theory in a plane-wave PAW code, using LDA, the local density approximation, with spin. DFT starts from a learned potential's guess (PET-MAD or PET-OMat) where that lies near the starting structure, and from the starting structure too where the guess goes far. A few collinear magnetic orders are tried wherever a moment survives, and the relaxation keeps the starting symmetry unless such an order lowers it. All this is at 0 K, for perfectly ordered crystals, without zero-point energy, spin–orbit coupling, a Hubbard U or long-range dispersion forces.", "caveats": ["Its PAW files were made for PBE, and in tests two programs' LDA formation energies typically differed by 0.01 eV per atom, and by 0.02 in oxides."]}, "values": {"volume_Å3_per_atom": 7.94, "density_g_per_cm3": 1.67, "formation_energy_eV_per_atom": -1.771, "band_gap_eV": 4.27, "least_direct_gap_eV": 4.27, "magnetic_order": "none"}, "structure": {"origin_choice": 2, "cell": {"a": 3.422, "c": 4.067}, "sites": [["Li", "2a", 0.75, 0.25, 0], ["O", "2c", 0.25, 0.25, 0.2075], ["H", "2c", 0.25, 0.25, 0.4466]], "relaxed_in": "LDA", "starting_structure": "a measured one from the Crystallography Open Database", "before_relaxation": {"space_group": "P4/nmm", "origin_choice": 2, "cell": {"a": 3.546, "c": 4.334}, "sites": [["Li", "2a", 0.75, 0.25, 0], ["O", "2c", 0.25, 0.25, 0.1941], ["H", "2c", 0.25, 0.25, 0.4072]]}}, "measured": ["Measured at an unlisted temperature: a = 3.546 Å and c = 4.334 Å (Wyckoff, Crystal Structures, volume 1, 1963; COD 9008958). The relaxed volume is 12.6% smaller. In the measured cell, the relaxed fractional coordinates put every atom but H within 0.06 Å of its measured place, and every H within 0.18 Å. A measured place of H is often rough, above all where it was found with X-rays, which hardly see H and put it too near the atom that it is bonded to."], "notes_on_the_results": {"notes": ["Relaxed LiOH: space group P4/nmm, 6 atoms in the primitive cell, 7.94 Å³ per atom, 1.67 g/cm³", "Neighbours: Li has 4 O at 1.91 Å [LiO₄ tetrahedron, angles 101 to 127°]. O has 1 H at 0.97 Å and 4 Li at 1.91 Å. H has 1 O at 0.97 Å, and faces 4 O at 2.80 Å (O–H···O 120°, beyond van der Waals contact). The shortest Li–Li distance is 2.42 Å.", "The strongest bonds, judged by their lengths, form layers, and the shortest contact between those is H–H at 2.46 Å. Between atoms other than H it is O–O at 3.39 Å.", "Formation energy: −1.771 eV per atom, from bcc Li (space group Im-3m), O₂ molecules and H₂ molecules.", "Magnetism: no moments survive from a start with parallel spins.", "Band gap (LDA): 4.27 eV, direct, at Γ."]}, "run_times": {"this_calculation": ["LDA single point (6 atoms, 192 k-points, spin-polarised): 3 s on 4 vCPUs (AMD EPYC).", "LDA relaxation, 2 runs (6 atoms): 3 s (768 k-points, 2 steps) and 4 s (192 k-points, 9 steps) on 4 vCPUs (AMD EPYC).", "LDA single point with band energies, 2 runs (6 atoms, 192 k-points): 2 s (bands at 125 k-points) and 2 s (bands at 3 k-points) on 4 vCPUs (AMD EPYC).", "Together these used 56 vCPU-seconds."]}}